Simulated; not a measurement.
{"step": "Ni(tmeda)Cl2* + Al(CH3)2Cl* → Ni(tmeda)Cl* + Al(CH3)2Cl2*", "abbreviations": {"tmeda": "tetramethylethylenediamine, C6H16N2"}, "face": "NiAl(110)", "about": "Part of a network of reactions for the thermal atomic layer deposition of NiAl on itself. The slab was cut from the crystal at rev-vdW-DF2's lattice (a = 2.881 Å), and is 6.2 Å thick, with its lowest 50% of atoms held and Al and Ni outermost. In rev-vdW-DF2 it had the lowest surface energy of 8 endings of 5 low-index faces that aren't polar, each in its smallest cell, at chemical potentials midway between those of the film's equilibria with its two neighbouring solids. In rev-vdW-DF2's tests of this slab with Cl, CO and an adatom, a finer k-mesh than the energies' moved an energy of adsorption by up to 0.02 eV (1.2%), a wider cell (where the site was the same) by 0.01 eV (1.1%), and more held layers by 0.04 eV (2.9%), where the percentages are of those energies' mean size.", "method": "Plane-wave PAW DFT in our DFT code. rev-vdW-DF2 made the structures and vibrations, from starts that learned potentials proposed, and r²SCAN+rVV10, optB88-vdW and RPBE are single points on those structures. optB88-vdW is close kin to rev-vdW-DF2, so their agreement shows little, and RPBE has no dispersion, so it binds large fragments too weakly. A star marks what is adsorbed. Each fragment is alone in its cell on a clean face, where a film that grows is crowded and rough. Energies are electronic, with no zero-point energy unless they say so. The slab is Al56Ni56, with its lowest 56 atoms held, in a cell of 1.64 nm² by 25 Å, with a dipole correction. Its k-mesh is 2×2 shifted for structures and 3×3 for energies, which are extrapolated from a Gaussian smearing of 0.2 eV. Each energy had a search for lower electronic states. rev-vdW-DF2's also tested for a magnet, and the other methods have spin only where it found one. Wavenumbers are with the slab held still, so by the reduced mass the stretch of a bond to one of its atoms is too low, by up to about half where that atom is much the lighter. Reactants and products are each at their lowest found, and apart, from runs that aren't among those timed here. For a metal complex that any cycle doses, a whole silane, H2, O2, O3 and N2O, that is only among the forms in which it lands from the gas. Atoms count as bonded within 1.22 times the sum of their covalent radii plus 0.1 Å, and hollows of different stacking aren't told apart.", "search": "The learned potential PET-MAD began 36 scans and 80 guesses with the bonds half made, and refined the lowest. Another learned potential climbed from 32 copies of the lowest tops. DFT tried 4 of the lowest paths, and a lower one may exist. Moves between sites and conformers are taken to be faster than the step. One calculator jumped between all these structures, which is the likely cause of any warning on its trajectory's energy.", "known_errors": ["Against 15 barriers of small molecules on Ru, Rh, Ir and NiAl, derived from measurements (three are those of functionals that match molecular beams, one of them RPBE), the mean absolute error was 0.41 eV (46% of the mean size) in rev-vdW-DF2, 0.50 (55%) in r²SCAN+rVV10, 0.35 (39%) in optB88-vdW and 0.16 (18%) in RPBE. On average rev-vdW-DF2 put the 7 from the gas 0.56 eV (77%) too low, the 5 splittings on the surface 0.29 eV (31%) too low and the 3 recombinations 0.28 eV (22%) too high. In rev-vdW-DF2, 29 differences between them of over 0.2 eV (0.87 on average) were 58% off, and 86% had the right sign. So rev-vdW-DF2 missed our pass mark (0.2 eV and 25%, with differences under 50% off and 85% right in sign). RPBE met it. Trends between faces are barely tested. No measured case had a halogen, a precursor or a large ligand, or was on Mo or a silicide.", "In all 26 whole reactions that were checked against tabulated enthalpies (of metal halides, carbonyls and RuO₄), all four methods put the way from the gaseous precursor to the film too far uphill, by a mean 1.6 to 1.9 eV a molecule (47% to 57% of the mean size). Their spread doesn't show this error, and how it's shared among the steps is unknown.", "A random 162 steps were searched again on PET-MAD alone, about three times as hard and from another seed. In rev-vdW-DF2 its top was over 0.1 eV lower (about 14% of a typical barrier) in 24, and that much higher in 11. Only 10 of the lower ones were converged saddles that lead to the products, and those were at most 0.5 eV lower.", "As a test of the program alone, VASP made r²SCAN+rVV10 single points on the same structures for 1099 steps of smaller fragments without spin. Its barriers differed from our DFT code's by a mean 0.004 eV (0.6% of their mean size), and by at most 0.03."], "outcome": "On the lowest proposed path DFT couldn't converge this step's saddle, so the barrier is only an estimate, which may be too high or too low. The top is no stationary point: DFT relaxed it with its reacting coordinates held where PET-MAD's path was highest, and with springs on any other bond within the adsorbate that was about to part. Its distances from the slab were held too, as a first relaxation slid away from that point or was otherwise unsound. ", "reaction_energy_eV": {"rev-vdW-DF2": -0.91, "r²SCAN+rVV10": -0.49, "optB88-vdW": -0.93, "RPBE": -0.81, "range": "0.44 eV, 56% of their mean size (0.44 eV without RPBE)", "signs": "agree"}, "in_rev-vdW-DF2": {"apart": {"Ni(tmeda)Cl2*": "Cl to 1 Al and 1 Ni; Cl to 1 Al", "Al(CH3)2Cl*": "Al to 1 Al and 1 Ni; Cl to 1 Al", "Al(CH3)2Cl2*": "Cl to 1 Al (×2)", "Ni(tmeda)Cl*": "Ni to 2 Al and 2 Ni; N to 1 Al; Cl to 1 Ni"}, "at_the_top": {"bonds_to_the_slab_Å": {"Cl26–Al(s)": [2.38], "Cl27–Ni(s)": [2.4], "Al28–Ni(s)": [2.4, 2.49], "Al28–Al(s)": [2.81, 3.01], "C29–Ni(s)": [2.13], "Cl37–Al(s)": [2.65]}, "own_bonds_Å": {"Ni1–N6": 2.08, "C2–N6": 1.48, "N6–C7": 1.48, "N6–C11": 1.48, "C11–C14": 1.51, "Ni1–N17": 2.04, "C14–N17": 1.49, "N17–C18": 1.48, "N17–C22": 1.48, "Ni1–Cl26": 2.25, "Ni1–Cl27": 2.25, "Al28–C29": 2.21, "Al28–C33": 1.98, "Al28–Cl37": 2.26}, "bader_charge_e": -0.47, "bader_charges_e": {"Ni1": 0.64, "C2": 0.28, "N6": -0.93, "C7": 0.3, "C11": 0.31, "C14": 0.3, "N17": -0.93, "C18": 0.29, "C22": 0.29, "Cl26": -0.7, "Cl27": -0.58, "Al28": 2.06, "C29": -0.51, "C33": -0.69, "Cl37": -0.84}, "work_function_eV": {"clean": 4.87, "with_it": 3.41}, "d_band_centre_of_the_bonded_atoms_when_clean_eV": -1.54, "moment_of_the_cell_μB": 0.69, "largest_move_of_a_slab_atom_Å": 0.36, "wavenumbers_cm-1": "15 35 43 49 57 69 75 78 90 99 106 121 127 136 145 149 159 162 170 173 177 191 197 214 217 227 241 269 272 278 279 290 294 298 360 380 396 397 436 444 461 476 589 611 646 658 669 720 758 785 927 934 979 991 1000 1029 1049 1072 1076 1106 1141 1158 1164 1193 1224 1226 1255 1264 1269 1334 1364 1377 1379 1383 1393 1398 1406 1413 1417 1419 1421 1425 1433 1441 1442 1444 1447 1454 1461 2777 2888 2889 2892 2901 2902 2908 2913 2967 2975 2978 2984 2989 2992 2997 3006 3011 3023 3033 3047 3050 3060", "structure_Å": "Ni1 0.00 0.00 3.17; C2 -2.14 -1.98 3.36; H3 -2.68 -1.26 2.74; H4 -2.86 -2.59 3.94; H5 -1.56 -2.64 2.69; N6 -1.19 -1.30 4.27; C7 -0.43 -2.32 5.03; H8 0.06 -3.00 4.33; H9 0.33 -1.83 5.65; H10 -1.12 -2.90 5.67; C11 -1.93 -0.44 5.23; H12 -2.84 -0.95 5.59; H13 -1.28 -0.28 6.10; C14 -2.29 0.88 4.58; H15 -2.78 1.55 5.31; H16 -2.98 0.72 3.75; N17 -1.07 1.52 4.03; C18 -0.20 2.07 5.10; H19 0.66 2.56 4.63; H20 -0.76 2.81 5.70; H21 0.17 1.27 5.75; C22 -1.49 2.63 3.16; H23 -0.62 3.08 2.66; H24 -2.00 3.42 3.75; H25 -2.20 2.26 2.40; Cl26 1.14 -1.73 2.29; Cl27 1.49 1.39 2.20; Al28 6.51 0.69 1.99; C29 4.72 -0.60 2.18; H30 3.81 -0.04 2.41; H31 4.47 -1.67 2.18; H32 5.33 -0.52 3.12; C33 7.84 0.17 3.36; H34 7.42 0.18 4.38; H35 8.66 0.91 3.33; H36 8.27 -0.82 3.16; Cl37 5.40 2.52 2.68; Al(s) 0.60 -1.20 0.03; Ni(s) 0.65 1.36 -0.06; Al(s) 5.32 2.31 0.04; Al(s) 7.74 -1.17 -0.04; Ni(s) 5.33 -0.31 0.15; Ni(s) 7.64 1.33 -0.14"}}, "notes": ["Ni(tmeda)Cl2* is taken as it lands from the gas, with no full bond from its Ni to the slab. A form with one may be much lower, and may be the one in which it lands on another face.", "Whatever has over nine atoms other than H is in a wider cell than the rest. Each energy is taken against its own cell's clean slab.", "Past the top further bonds part, to give Ni(tmeda)* + Al(CH3)Cl2* + CH3* + Cl*, so the path doesn't end at the equation's products, and any backward rate follows only from detailed balance."], "run_times": ["a search for a fragment's poses with the learned potential PET-MAD (139 atoms): 612 s on 16 vCPUs (AMD EPYC).", "a search for a step's saddles with the learned potential PET-MAD (149 atoms): 4,398 s on 16 vCPUs (Intel Xeon).", "rev-vdW-DF2 search for a saddle and its ends in our DFT code, with the learned potential PET-MAD choosing the steps (149 atoms): 31,775 s on 16 vCPUs (Intel Xeon).", "rev-vdW-DF2 relaxation of a slab in our DFT code (112 atoms): 39 s on 16 vCPUs (AMD EPYC).", "rev-vdW-DF2 single point on a slab in our DFT code, with a search for lower electronic states, 2 runs (112 atoms): 30 to 340 s each on 16 vCPUs (AMD EPYC).", "r²SCAN+rVV10 single point on a slab in our DFT code, with a search for lower electronic states (112 atoms): 181 s on 16 vCPUs (AMD EPYC).", "optB88-vdW single point on a slab in our DFT code, with a search for lower electronic states (112 atoms): 49 s on 16 vCPUs (AMD EPYC).", "RPBE single point on a slab in our DFT code, with a search for lower electronic states (112 atoms): 39 s on 16 vCPUs (AMD EPYC).", "searches for saddles and their ends with a learned potential, and not DFT (149 atoms): 36 s on one shared H100.", "rev-vdW-DF2 relaxation of a held top in our DFT code, with the learned potential PET-MAD choosing the steps (149 atoms): 429 s on 16 vCPUs (Intel Xeon).", "rev-vdW-DF2 single point on a slab in our DFT code, with a search for lower electronic states (149 atoms): 392 s on 32 vCPUs (Intel Xeon).", "r²SCAN+rVV10 single point on a slab in our DFT code, with a search for lower electronic states (149 atoms): 695 s on 32 vCPUs (Intel Xeon).", "optB88-vdW single point on a slab in our DFT code, with a search for lower electronic states (149 atoms): 684 s on 32 vCPUs (Intel Xeon).", "RPBE single point on a slab in our DFT code, with a search for lower electronic states (149 atoms): 282 s on 32 vCPUs (AMD EPYC).", "rev-vdW-DF2 force constants of an adsorbate by finite differences in our DFT code, 7 runs (149 atoms): 1,267 to 2,665 s each on 16 vCPUs (AMD EPYC, Intel Xeon)."]}